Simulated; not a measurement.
{"formula": "Y6As2PS3", "space_group": "C2/m", "property": "optical response and colour of a metal", "method": {"name": "r²SCAN", "program": "dft", "known_error": "In our tests on 21 metals, its reflectance near 633 nm missed the measured one by 4 percentage points in the median, but by 19 to 28 in copper, TiN and AuAl₂, and in an earlier test by 38 in VN."}, "notes": ["The spectrum is that of independent particles, without local fields or spin–orbit coupling. The free electrons' damping isn't calculated, but taken as 0.1 eV. The transitions between bands are smeared by 0.1 eV, and their lifetimes, which would smooth peaks and dips, are left out.", "A reflectance is a flat surface's at normal incidence, and the colour is that of its mirror reflection in daylight. They and ε are means over polarisations. The film is free-standing and has that mean ε, and the sunlight is AM1.5G. The sphere is far smaller than the wavelength, and a value for a range is a mean over photon energy. The dip is the lowest clear local minimum from 390 to 750 nm, and its place is only rough.", "The lowest plasmon is taken as the first energy at which ε₁ rises through zero with an ε₂ under 2, or under 5 if that zero is sharp. The strongest peak of energy loss can lie far higher."], "values": {"unscreened_plasma_energy_of_free_electrons_eV": 4.61, "least_unscreened_plasma_energy_over_polarisations_eV": 4.33, "polarisation_of_plasmon_and_onset": "in the direction in which the crystal conducts best", "lowest_plasmon_eV": 1.79, "interband_onset_eV": null, "width_of_clear_window_above_plasmon_eV": 0.33, "reflectance_percent": {"450 nm": 24, "550 nm": 16, "633 nm": 5, "650 nm": 3}, "permittivity_at_633_nm": {"ε1": 2.2, "ε2": 0.76}, "dip_in_reflectance": {"wavelength_nm": 660, "reflectance_percent": 3}, "interband_ε2": {"0.5 eV": 11, "0.75 eV": 3.4, "1 eV": 1.5, "1.25 eV": 0.75, "1.5 eV": 0.47, "2 eV": 0.59, "3 eV": 5.4, "5 eV": 7.4}, "colour_CIELAB": {"L*": 46, "a*": -9, "b*": -18, "C*": 20}, "sunlight_absorbed_by_an_opaque_piece_percent": 48, "daylight_through_a_10_nm_film_percent": 79, "width_of_hyperbolic_range_eV": 0.0, "absorption_of_a_small_sphere_in_water_um2_per_um3": {"400 to 700 nm": 8.6, "700 to 1350 nm": 31}, "mean_interband_ε2_from_800_to_2500_nm": 2.4}, "structure": {"cell": {"a": 17.434, "b": 4.005, "c": 7.994, "beta": 103.05}, "sites": [["Y", "4i", 0.1636, 0, 0.0807], ["Y", "4i", 0.1662, 0, 0.5837], ["Y", "4i", 0.4996, 0, 0.2417], ["As", "4i", 0.3334, 0, 0.6667], ["P", "2a", 0, 0, 0], ["S", "2c", 0, 0, 0.5], ["S", "4i", 0.3327, 0, 0.1666]], "relaxed_in": "r²SCAN", "starting_structure": "a calculated one from the Alexandria database"}, "ground_state": {"method": "r²SCAN", "program": "dft", "energy_above_hull_meV_per_atom": 7, "magnetic_order": "none"}, "notes_on_the_results": {"notes": ["The free electrons' plasma energy is 4.61 eV (4.9 at 6° from a, 4.6 along b and 4.3 nearly perpendicular to the ab plane). The plasmon is given for light polarised in the direction in which the crystal conducts best. With the transitions between bands, the lowest plasmon lies at 1.79 eV, where that polarisation's ε₁ rises through zero and ε₂, with the free electrons' part, is 0.79.", "Up to 8 eV, the mean ε₂ of the transitions between bands has a local peak of 7.7 at 6.5 eV. For light polarised in the direction in which the crystal conducts best, the ε₂ of the transitions between bands is already over 1 at 0.3 eV, the lowest energy that is looked at, so no onset is given. But it falls under 1 higher up. Counting only energies below 5 eV, it stays there longest from 1.15 eV, and that stretch ends at 2.12 eV. It stays under 1 from the plasmon up to 2.12 eV, which is a clear window of 0.33 eV.", "At 633 nm, depending on the polarisation, the reflectance runs from 3 to 6%, a contrast of 3 points.", "Between 0.5 and 5 eV, a small sphere of it in water absorbs with its most prominent peak at 1.55 eV, where its cross-section for each volume is 163 μm² per μm³ and ε is −3.4 + 0.87i for the polarisation that absorbs most. The sphere's plasmon needs ε₁ near −3.5 and a small ε₂.", "From 6.76 eV to 7.53 eV, ε₁ is negative for one polarisation and positive for another. But to count as hyperbolic it has to be larger in size than ε₂ in both, and no such range is 0.05 eV wide. Within that stretch it comes nearest at 7.30 eV, where ε is −1.0 + 7.1i at 48° from a and 1.0 + 7.4i at 35° from c."]}, "run_times": {"this_property": ["r²SCAN single point with independent-particle optics (12 atoms, 240 k-points, 120-point k-mesh for the optics, 168 bands, k·p interpolation between the k-points): 46 s on 16 vCPUs (AMD EPYC)."]}}